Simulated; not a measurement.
{"formula": "Sr3CaZn", "space_group": "C2/m", "property": "Bader charges", "method": {"name": "r²SCAN, with Bader's analysis of the density", "program": "our DFT code", "known_error": "In our tests on over 100 crystals, our DFT code's and VASP's mean charges of an element differed by 0.01 e in the median, and by about 0.3 e at most, in perchlorates, where our DFT code's match a calculation with all the electrons."}, "notes": ["Sites are numbered by element in the order of the structure's list, and are given only where an element's atoms differ by 0.05 e or more.", "A range is over the atoms of one site, which the magnetic order or its distortion makes unlike.", "A Bader charge is not an oxidation state: in a salt it's usually smaller, and in an alloy it also counts how the atoms share the space.", "Our own script averages the atoms' charges, and gives any maximum of the density on a bond between two like atoms of a non-metal or metalloid to those atoms.", "Electrons between the atoms, as in an electride, count as an atom's unless the density has a maximum there.", "The remaining notes are on the crystal's structure and ground state.", "r²SCAN can give a metal moments that are too large, or that the real one lacks, and can choose the wrong order."], "caution": "The crystal's structure or ground state is in some doubt; see the notes after the results.", "structure": {"cell": {"a": 19.59, "b": 4.334, "c": 13.328, "beta": 126.24}, "sites": [["Sr", "4i", 0.0847, 0, 0.4504], ["Sr", "4i", 0.3248, 0, 0.1973], ["Sr", "4i", 0.346, 0, 0.7594], ["Ca", "4i", 0.0649, 0, 0.9295], ["Zn", "4i", 0.2619, 0, 0.463]], "relaxed_in": "r²SCAN", "starting_structure": "a calculated one from the Alexandria database"}, "values": {"mean_charges_e": {"Sr": 0.84, "Ca": -1.1, "Zn": -1.41}, "charges_of_unlike_sites_e": {"Sr1": {"from": 0.91, "to": 0.98}, "Sr2": {"from": 0.49, "to": 0.6}, "Sr3": 1.02}, "mean_basin_volumes_Å3": {"Sr": 37.4, "Ca": 74.5, "Zn": 41.4}}, "ground_state": {"method": "r²SCAN", "program": "our DFT code", "energy_above_hull_meV_per_atom": 48, "magnetic_order": "ferrimagnetic", "kind_of_order_is_decided_in_this_method": false}, "notes_on_the_results": {"notes": ["The remaining notes are on the crystal's structure and ground state.", "The magnetic order is undecided, since a rougher run with opposed spins, which are slight within the atomic spheres, ended near or below parallel spins and wasn't followed up."]}, "run_times": {"this_property": ["Our DFT code, r²SCAN single point with Bader charges (10 atoms, 216 k-points, spin-polarised): 16 min on 16 vCPUs (AMD EPYC)."]}}